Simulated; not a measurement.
{"fragment": "cyclo[BBB]", "formula": "B3", "face": "Ir(211)", "about": "Part of a survey of atoms and small clusters of C, B, Si and P, some with N or O, which a precursor or co-reactant might leave in the thermal atomic layer deposition of Ir on itself. The slab was cut from the crystal at rev-vdW-DF2's lattice (a = 3.859 Å), and is 8.5 Å thick, with its lowest 50% of atoms held. It has (111) terraces three atoms wide, between (100) steps. In rev-vdW-DF2's tests of this slab with Cl, CO and an adatom, a finer k-mesh than the energies' moved an energy of adsorption by up to 0.008 eV (0.4%), a wider cell (where the site was the same) by 0.009 eV (0.5%), and more held layers by 0.02 eV (1.2%), where the percentages are of those energies' mean size.", "method": "Plane-wave PAW DFT. rev-vdW-DF2 made the structures and vibrations, from starts that learned potentials proposed, and r²SCAN+rVV10, optB88-vdW and RPBE are single points on those structures. optB88-vdW is close kin to rev-vdW-DF2, so their agreement shows little, and RPBE has no dispersion, so it binds large fragments too weakly. A star marks what is adsorbed. Each fragment is alone in its cell on a clean face, where a film that grows is crowded and rough. Energies are electronic, with no zero-point energy unless they say so. The slab is Ir72, with its lowest 36 atoms held, in a cell of 1.09 nm² by 22.5 Å, with a dipole correction. Its k-mesh is 2×2 shifted for structures and 3×3 shifted for energies, which are extrapolated from a Gaussian smearing of 0.2 eV. Each energy had a search for lower electronic states. rev-vdW-DF2's also tested for a magnet, and the other methods have spin only where it found one. Free molecules and solids were relaxed in rev-vdW-DF2 too, in cells and meshes of their own, and each method has one cutoff for them and the slab. Atoms count as bonded within 1.22 times the sum of their covalent radii plus 0.1 Å, and hollows of different stacking aren't told apart. Wavenumbers are with the slab held still, so by the reduced mass the stretch of a bond to one of its atoms is too low, by up to about half where that atom is much the lighter.", "search": "The learned potential PET-MAD relaxed 112 starts, which were made by docking it at random sites. It then tried 64 changes to the lowest. Another learned potential relaxed 144 more starts. DFT relaxed 4 of the proposed structures.", "known_errors": ["Against 9 binding energies of H, O and small molecules on Ru, Rh and Ir, derived from measurements, the mean absolute error was 0.33 eV (29% of the mean size) in rev-vdW-DF2, 0.49 (43%) in r²SCAN+rVV10, 0.33 (29%) in optB88-vdW and 0.29 (25%) in RPBE. In rev-vdW-DF2, all of them were too strong. RPBE's error is mostly that of NH₃ and two alkanes, which it binds too weakly or not at all. In rev-vdW-DF2, 7 differences between them of over 0.2 eV (0.61 on average) were 25% off, and 100% had the right sign. So rev-vdW-DF2 missed our pass mark (0.2 eV and 25%, with differences under 50% off and 85% right in sign). Trends between faces are barely tested. No measured case had a halogen, a precursor or a large ligand, or was on Mo or a compound.", "No measured case had B, Si, P, a bare cluster or a C–C scission, and the error in an energy of formation grows with each atom.", "A random 75 early fragments were searched again, about three times as hard and from another seed. In rev-vdW-DF2 that found a state over 0.1 eV lower (3% of a mean formation energy) in 6 of them, by at most 0.8 eV. The larger ones among them had had about 50 to 65 starts on PET-MAD, where later ones have 112."], "first_starts_that_became_something_else_on_PET-MAD": {"BBB*": 39, "B2* + B*": 5}, "formation_energy_eV": {"reaction": "3 BH3(g) → cyclo[BBB]* + 4.5 H2(g)", "rev-vdW-DF2": -3.88, "r²SCAN+rVV10": -4.17, "optB88-vdW": -3.28, "RPBE": -3.07, "range": "1.10 eV, 31% of their mean size (0.89 eV without RPBE)", "signs": "agree"}, "formation_energy_per_atom_eV": {"rev-vdW-DF2": -1.29, "r²SCAN+rVV10": -1.39, "optB88-vdW": -1.09, "RPBE": -1.02}, "in_rev-vdW-DF2": {"bonded": "B to 3 Ir (×2); B to 4 Ir", "bonds_to_the_slab_Å": {"B1–Ir(s)": [2.04, 2.09, 2.34], "B2–Ir(s)": [2.2, 2.2, 2.33, 2.33], "B3–Ir(s)": [2.04, 2.09, 2.35]}, "own_bonds_Å": {"B1–B2": 1.81, "B1–B3": 1.91, "B2–B3": 1.81}, "bader_charge_e": 0.54, "bader_charges_e": {"B1": 0.25, "B2": 0.04, "B3": 0.24}, "work_function_eV": {"clean": 5.53, "with_it": 5.52}, "d_band_centre_of_the_bonded_atoms_when_clean_eV": -2.15, "largest_move_of_a_slab_atom_Å": 0.18, "wavenumbers_cm-1": "153 300 366 389 490 551 574 605 696", "poses_and_their_eV_above_it_on_the_structures_mesh": [["B to 3 Ir (×2); B to 4 Ir", 0.0], ["B to 2 Ir; B to 3 Ir (×2)", 0.02]], "structure_Å": "B1 0.00 0.00 0.39; B2 -0.24 -1.80 0.38; B3 1.47 -1.21 0.39; Ir(s) -0.94 -0.49 -1.41; Ir(s) 1.67 0.53 -0.67; Ir(s) -0.57 2.07 -0.55; Ir(s) 1.19 -2.23 -1.41; Ir(s) -2.36 -2.26 0.04; Ir(s) -0.26 -3.97 0.04; Ir(s) 3.62 -1.35 -0.56"}, "doubts": ["Some of these results are doubtful; see the notes after them."], "notes_on_the_results": {"doubts": ["In DFT 2 of its 4 starts didn't stay whole, and the lowest of those became BBB*, so this minimum may be a high and short-lived one, whose energy is no guide to how strongly the face binds it."]}, "run_times": ["a search for a fragment's poses with the learned potential PET-MAD (75 atoms): 324 s on 16 vCPUs (AMD EPYC).", "relaxations with a learned potential, and not DFT (75 atoms): 22 s on one shared H100.", "rev-vdW-DF2 relaxation of a slab, 5 runs (72 to 75 atoms): 37 to 554 s each on 16 vCPUs (AMD EPYC, Intel Xeon).", "rev-vdW-DF2 single point on a slab, with a search for lower electronic states, 4 runs (72 to 75 atoms): 26 to 317 s each on 16 vCPUs (AMD EPYC).", "r²SCAN+rVV10 single point on a slab, with a search for lower electronic states, 2 runs (72 to 75 atoms): 165 to 285 s each on 16 vCPUs (AMD EPYC, Intel Xeon).", "optB88-vdW single point on a slab, with a search for lower electronic states, 2 runs (72 to 75 atoms): 40 to 47 s each on 16 vCPUs (AMD EPYC).", "RPBE single point on a slab, with a search for lower electronic states, 2 runs (72 to 75 atoms): 47 to 71 s each on 16 vCPUs (AMD EPYC, Intel Xeon).", "rev-vdW-DF2 force constants of an adsorbate by finite differences in the DFT code (75 atoms): 1,002 s on 16 vCPUs (Intel Xeon)."]}